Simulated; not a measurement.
{"formula": "NiCu7", "space_group": "Fm-3m", "property": "pair of antisites", "of": {"defect": "Cu and Ni on each other's sites", "charge": 0}, "method": {"name": "r²SCAN supercell, relaxed in a fixed cell", "program": "dft", "known_error": "It wasn't checked against measurement; in seven tests a larger cell changed it by up to 0.34 eV, and may change it by more where the two atoms aren't neighbours or leave their sites."}, "notes": ["Two nearby atoms of unlike elements, from among Cu and Ni, were exchanged in a supercell of 64 atoms that repeats every 10.1 Å, and all atoms were relaxed in the fixed cell.", "An element's sites are numbered in the order in which the structure lists them."], "values": {"energy_to_exchange_two_nearby_atoms_eV": 0.05}, "structure": {"cell": {"a": 7.119}, "sites": [["Ni", "4a", 0, 0, 0], ["Cu", "4b", 0.5, 0.5, 0.5], ["Cu", "24d", 0, 0.25, 0.25]], "relaxed_in": "r²SCAN", "starting_structure": "a calculated one from the Alexandria database"}, "ground_state": {"method": "r²SCAN", "program": "dft", "energy_above_hull_meV_per_atom": 6, "magnetic_order": "none"}, "notes_on_the_results": {"notes": ["The cheapest pair is Cu1–Ni (3.56 Å), whose exchange takes 0.05 eV.", "The mean distance to the atoms that were nearest to each site goes from 2.52 to 2.51 Å with Ni on Cu1's site (12 Cu) and from 2.52 to 2.53 Å with Cu on Ni's site (12 Cu).", "A learned potential (PET-OMat) gave DFT its first guesses, and found no other low minimum by pushing the atoms around this pair, leaving aside any in which it goes back. Also relaxed: Cu2–Ni (2.52 Å), 0.03 eV higher."]}, "run_times": {"this_property": ["The learned potential PET-OMat, relaxations of a supercell with an antisite pair (64 atoms, 2 defect positions): 24 s on 16 vCPUs (Intel Xeon).", "r²SCAN relaxation in a fixed cell, 3 runs (64 atoms, 3×3×3 k-mesh, 3 steps): 2.0 to 3.0 min each on 4 vCPUs, summing to 7.0 min.", "r²SCAN single point, 6 runs: from 4 s (8 atoms, 6×6×6 k-mesh) to 10 min (64 atoms, 3×3×3 k-mesh, spin-polarised) on 4 vCPUs, summing to 28 min.", "r²SCAN single point (64 atoms, 3×3×3 k-mesh, spin-polarised): 2.2 min on 16 vCPUs (AMD EPYC).", "r²SCAN single point (64 atoms, 6×6×6 k-mesh): 9 s on one H100 GPU.", "Together these used 3.0 vCPU-hours and 9 s of an H100.", "Its runs, timed or not, include those on the perfect crystal."]}}